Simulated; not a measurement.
{"formula": "MgPd5Au6", "space_group": "Immm", "property": "orbital make-up of the electronic states", "method": {"name": "r²SCAN, with Löwdin's projections of the states", "program": "our DFT code", "known_error": "In our tests on 61 crystals, our DFT code and VASP agreed within 0.05 eV on a centre and 1 point on a share nine times in ten, but another choice of orbitals often changes a share by 10 to 60% of itself, and typically moves a centre by 0.1 eV, or by 0.3 for an early metal's d and 0.7 for a metal's p."}, "notes": ["Our DFT code projects the states on free atoms' orbitals, made orthogonal by Löwdin's method, and our own script averages over energy, so counts and shares are approximate.", "A shell's centre is the mean energy of the middle 80% of its filled states, over all its element's atoms, and its marks are the means around their 10% and 90% points. Its count includes its share of the bonds, so a formally empty shell has one too.", "Energies are from the Fermi level, and states are counted down to −12 eV. A shell may have gaps between its marks, so its centre is a mean and needn't be a level. Weight in a distant band can pull a mark far out, and the centre too.", "Densities of states are of both spins, and are converged to about 5%, except beside narrow peaks and in dips. Those at the Fermi level are averaged over about 0.1 eV, so beside a steep edge they take in its tail.", "These states are calculated without spin–orbit coupling, which would split Au 5d."], "caution": "Some of these results are doubtful; see the notes after them.", "values": {"filled_shells": {"Pd 4d": {"electrons_per_atom": 9.5, "centre_eV": -2.15, "lower_mark_eV": -4.9, "upper_mark_eV": -0.7}, "Au 5d": {"electrons_per_atom": 9.7, "centre_eV": -4.24, "lower_mark_eV": -5.8, "upper_mark_eV": -1.7}}, "states_at_the_fermi_level_per_eV_per_atom": 0.31, "mean_states_per_eV_per_atom_in_ranges_from_the_fermi_level": {"−1.5 to 0 eV": 1.3, "−0.3 to 0 eV": 0.39, "0 to 0.3 eV": 0.32, "0 to 1.5 eV": 0.28}, "shares_at_the_fermi_level_percent": {"Pd 4d": 38, "Au 5d": 18, "the rest": 44}, "states_at_the_fermi_level_per_eV_per_atom_of_its_element": {"Pd 4d": 0.29, "Au 5d": 0.11}}, "structure": {"cell": {"a": 4.08, "b": 7.859, "c": 12.174}, "sites": [["Mg", "2a", 0, 0, 0], ["Pd", "2d", 0.5, 0, 0.5], ["Pd", "4i", 0, 0, 0.331], ["Pd", "4j", 0.5, 0, 0.1608], ["Au", "4h", 0, 0.2455, 0.5], ["Au", "8l", 0, 0.252, 0.167]], "relaxed_in": "r²SCAN", "starting_structure": "a calculated one from the Alexandria database"}, "ground_state": {"method": "r²SCAN", "program": "our DFT code", "energy_above_hull_meV_per_atom": 2, "magnetic_order": "none"}, "notes_on_the_results": {"notes": ["Within 1.5 eV of the Fermi level the density of states, per eV and atom and averaged over about 0.1 eV, is highest (1.92) at −1.20 eV. Within 1.5 eV of the Fermi level it is lowest (0.24) at +0.90 eV.", "The rest of the states lies in shells that aren't named, such as most elements' outer s, or in no orbital, as between the atoms. At the Fermi level it is so large that the named shells are a poor description. Most metals' empty p shells aren't projected on, so their neighbours' counts and shares take in part of that weight."]}, "run_times": {"this_property": ["Our DFT code, r²SCAN single point with density of states (12 atoms, 10×10×10 k-mesh, 18×18×18 k-mesh for the density of states): 3.1 min on 16 vCPUs (Intel Xeon)."]}}